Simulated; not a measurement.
{"formula": "OsSi4As4", "space_group": "P1", "property": "relaxed structure and formation energy", "method": {"name": "r²SCAN", "program": "dft", "known_error": "On compounds other than oxides and halides in our tests, it missed measured formation enthalpies by 0.06 eV per atom and volumes by 1.6% on average. Its competing phases and elements may have used any of our builds. Put on one zero, their energies agreed within 0.13 meV per atom in nine of ten, but about one magnetic run in fifty ended in another state."}, "notes": ["A learned potential took the relaxation's first steps, and DFT finished it. No distortion of lower symmetry was looked for, except any that an order of spins or orbitals brings, so the crystal may be unstable against one.", "The values with spin–orbit coupling rest on a further run, with no atom moved. All the others leave it out.", "The hull is built from a list of measured and predicted phases of these elements, in the same method. Most of those were relaxed by a learned potential and then loosely by DFT, which in a few left the potential's cell as it was.", "In our tests the cohesive energies of 22 transition metals missed by 0.4 eV per atom on average, and a compound carries its elements' errors in proportion.", "A label such as Si1 counts that element's sites, in the structure's order.", "The formation energy is relative to hcp Os, diamond Si and black As (not its usual form).", "Our list of phases has no other structure of this formula, so none was compared.", "The gap in r²SCAN is typically 20 to 30% too narrow, by our tests.", "With spin–orbit coupling a gap in r²SCAN is usually too narrow, so it needn't be nearer the real one than the gap without."], "structure": {"cell": {"a": 5.151, "b": 5.87, "c": 6.417, "alpha": 85.43, "beta": 68.35, "gamma": 70.55}, "sites": [["Os", "1a", 0, 0, 0], ["Si", "1a", 0.2392, 0.3604, 0.4368], ["Si", "1a", 0.3508, 0.6162, 0.8889], ["Si", "1a", 0.6836, 0.7941, 0.2245], ["Si", "1a", 0.8517, 0.9835, 0.7005], ["As", "1a", 0.1651, 0.0277, 0.3237], ["As", "1a", 0.3441, 0.2405, 0.7655], ["As", "1a", 0.6269, 0.4272, 0.1253], ["As", "1a", 0.7666, 0.6578, 0.5692]], "relaxed_in": "r²SCAN", "before_relaxation": {"source": "a calculated one from the Alexandria database", "space_group": "P1", "cell": {"a": 5.188, "b": 5.901, "c": 6.466, "alpha": 85.54, "beta": 68.4, "gamma": 70.65}, "sites": [["Os", "1a", 0, 0, 0], ["Si", "1a", 0.2396, 0.3597, 0.4362], ["Si", "1a", 0.3483, 0.6156, 0.89], ["Si", "1a", 0.6839, 0.7943, 0.2241], ["Si", "1a", 0.8517, 0.9829, 0.7011], ["As", "1a", 0.1644, 0.0249, 0.3228], ["As", "1a", 0.343, 0.2381, 0.7665], ["As", "1a", 0.6291, 0.4255, 0.1236], ["As", "1a", 0.7645, 0.6563, 0.5694]]}}, "values": {"formation_energy_eV_per_atom": -0.2, "energy_above_hull_meV_per_atom": 36, "cohesive_energy_eV_per_atom": 4.45, "band_gap_eV": 1.53, "gap_is_direct": false, "least_direct_gap_eV": 1.8, "density_g_per_cm3": 5.89, "volume_Å3_per_atom": 18.87, "magnetic_order": "none", "formation_energy_with_spin_orbit_eV_per_atom": -0.193, "band_gap_with_spin_orbit_eV": 1.38, "least_direct_gap_with_spin_orbit_eV": 1.73, "dimensions_of_bonding": 3, "is_polar": true, "nearest_neighbours_Å": {"Os–Si": 2.33, "Si–As": 2.33}, "neighbours": {"Os": "3 Si (2 at 2.33 and 1 at 2.34 Å) and 3 As (1 at 2.55, 1 at 2.57 and 1 at 2.60 Å)", "Si1": "4 As (1 at 2.33 and 3 at 2.36 Å) [SiAs₄ tetrahedron, angles 104 to 121°]", "Si2, Si3 and Si4": "1 Os at 2.33 to 2.34 Å and 3 As at 2.38 to 2.44 Å [SiAs₃, with angles of 90 to 109°]", "As1, As2 and As3": "3 Si at 2.33 to 2.44 Å and 1 Os at 2.55 to 2.60 Å", "As4": "4 Si (1 at 2.36, 1 at 2.38 and 2 at 2.43 Å)"}, "shortest_distances_of_other_pairs_Å": {"Si–Si": 3.17}, "lowest_mixture_of_other_formulas": [{"formula": "SiAs2", "space_group": "Pbam", "share_of_atoms": 0.667, "formation_energy_eV_per_atom": -0.113, "structure_is_from": "the Materials Project"}, {"formula": "OsSi2", "space_group": "Cmce", "share_of_atoms": 0.333, "formation_energy_eV_per_atom": -0.479, "structure_is_from": "the Materials Project"}], "energy_above_that_mixture_meV_per_atom": 36}, "notes_on_the_results": {"notes": ["Through its 3 As, Os shares corners with 9 Si. Through its 4 As, Si1 shares corners with 3 Os and 9 Si (Si–As–Si 91 to 124°). Through their 3 As, Si2 to Si4 each share corners with 2 Os and 7 Si (Si–As–Si 91 to 124°).", "The relaxed crystal is itself among the listed phases, one built by analogy with a form of OsSi₄P₄.", "No moments survive from a start with parallel spins.", "The band gap is indirect, from Γ to a point near k = (0.09, 0.37, 0.51). The least direct gap lies at a point near k = (−0.27, 0.01, 0.01). Here k is in the reciprocal axes of the conventional cell."]}, "run_times": {"relaxation_and_ground_state": ["The learned potential PET-MAD, first guess at the structure, which DFT may not use (9 atoms): 13 s on 4 vCPUs (AMD EPYC).", "r²SCAN single point, 2 runs (9 atoms): 9 s (36 k-points) and 22 s (72 k-points, spin-polarised) on 4 vCPUs.", "r²SCAN single point (9 atoms, 245 k-points): 25 s on 16 vCPUs (Intel Xeon).", "r²SCAN relaxation (9 atoms, 72 k-points, 7 steps): 14 s on 16 vCPUs (Intel Xeon).", "r²SCAN single point with band energies (9 atoms, 72 k-points, bands at 203 k-points): 20 s on 16 vCPUs (Intel Xeon).", "r²SCAN single point with band energies, 3 runs (9 atoms, 72 k-points): from 10 s (bands at 45 k-points) to 30 s (bands at 82 k-points) on 4 vCPUs, summing to 51 s.", "r²SCAN+SOC single point with band energies, 2 runs (9 atoms, 36 k-points): 21 s (bands at 14 k-points) and 29 s (with a search for the band edges over many further k-points) on 16 vCPUs.", "Together these used 35 vCPU-minutes."]}}